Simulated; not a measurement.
{"formula": "Sc5Ru3", "space_group": "P6_3/mcm", "property": "orbital make-up of the electronic states", "method": {"name": "r²SCAN, with Löwdin's projections of the states", "program": "our DFT code", "known_error": "In our tests on 61 crystals, our DFT code and VASP agreed within 0.05 eV on a centre and 1 point on a share nine times in ten, but another choice of orbitals often changes a share by 10 to 60% of itself, and typically moves a centre by 0.1 eV, or by 0.3 for an early metal's d and 0.7 for a metal's p."}, "notes": ["Our DFT code projects the states on free atoms' orbitals, made orthogonal by Löwdin's method, and our own script averages over energy, so counts and shares are approximate.", "A shell's centre is the mean energy of the middle 80% of its filled states, over all its element's atoms, and its marks are the means around their 10% and 90% points. Its count includes its share of the bonds, so a formally empty shell has one too.", "Energies are from the Fermi level, and states are counted down to −12 eV, or −17 for Sc 3d. A shell may have gaps between its marks, so its centre is a mean and needn't be a level. Weight in a distant band can pull a mark far out, and the centre too.", "Densities of states are of both spins, and are converged to about 5%, except beside narrow peaks and in dips. Those at the Fermi level are averaged over about 0.1 eV, so beside a steep edge they take in its tail.", "The rest of the states lies in shells that aren't named, such as most elements' outer s, or in no orbital, as between the atoms. Most metals' empty p shells aren't projected on, so their neighbours' counts and shares take in part of that weight.", "The d shell of Sc is wide enough to take in part of the neighbours' states, so its weight in the filled states and at the Fermi level can be too high."], "caution": "The crystal's structure or ground state is in some doubt; see the notes after the results.", "values": {"filled_shells": {"Sc 3d": {"electrons_per_atom": 1.8, "centre_eV": -2.01, "lower_mark_eV": -3.2, "upper_mark_eV": -0.4}, "Ru 4d": {"electrons_per_atom": 7.7, "centre_eV": -2.1, "lower_mark_eV": -3.2, "upper_mark_eV": -1.0}}, "states_at_the_fermi_level_per_eV_per_atom": 0.67, "mean_states_per_eV_per_atom_in_ranges_from_the_fermi_level": {"−1.5 to 0 eV": 0.81, "−0.3 to 0 eV": 0.74, "0 to 0.3 eV": 0.6, "0 to 1.5 eV": 0.92}, "shares_at_the_fermi_level_percent": {"Sc 3d": 46, "Ru 4d": 32, "the rest": 22}, "states_at_the_fermi_level_per_eV_per_atom_of_its_element": {"Sc 3d": 0.49, "Ru 4d": 0.57}}, "structure": {"cell": {"a": 7.703, "c": 5.861}, "sites": [["Sc", "4d", "1/3", "2/3", 0], ["Sc", "6g", 0.2588, 0, 0.25], ["Ru", "6g", 0.6029, 0, 0.25]], "relaxed_in": "r²SCAN", "starting_structure": "a calculated one from the Materials Project"}, "ground_state": {"method": "r²SCAN", "program": "our DFT code", "energy_above_hull_meV_per_atom": 93, "magnetic_order": "none"}, "notes_on_the_results": {"notes": ["Within 1.5 eV of the Fermi level the density of states, per eV and atom and averaged over about 0.1 eV, is highest (1.91) at the lower end of that range. Within 1.5 eV of the Fermi level it is lowest (0.25) at −0.60 eV.", "The remaining notes are on the crystal's structure and ground state.", "Another structure of this formula, one from Alexandria in space group P4/mmm, lies 92 meV per atom below the crystal."]}, "run_times": {"this_property": ["Our DFT code, r²SCAN single point with density of states (16 atoms, 6×6×6 k-mesh, 1,100-point k-mesh for the density of states): 38 s on 16 vCPUs (Intel Xeon)."]}}